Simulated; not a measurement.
{"formula": "KTlCd2Cl6", "space_group": "C2/c", "property": "relaxed structure and formation energy", "method": {"name": "r²SCAN+rVV10", "program": "our DFT code"}, "notes": ["A learned potential took the relaxation's first steps, and DFT finished it. No distortion of lower symmetry was looked for, except any that an order of spins or orbitals brings, so the crystal may be unstable against one.", "The values with spin–orbit coupling rest on a further run, with no atom moved. All the others leave it out. In our tests on six compounds, our DFT code and VASP differed by 0.01 eV per atom on average in the coupling's effect on the formation energy.", "The hull is built from a list of measured and predicted phases of these elements, in the same method. Most of those were relaxed by a learned potential and then loosely by DFT, which in a few left the potential's cell as it was.", "Without spin–orbit coupling, which lowers free atoms of Tl, Pb, Bi and Po, the cohesive energy is too high.", "A label such as Cl1 counts that element's sites, in the structure's order.", "The formation energy is relative to bcc K, hcp Tl, hcp Cd and Cl₂ molecules.", "Our list of phases has no other structure of this formula, so none was compared.", "Without spin–orbit coupling, the gap in r²SCAN+rVV10 of a halide of Tl or Pb is typically about 10% too narrow."], "caution": "Some of these results are doubtful; see the notes after them.", "structure": {"cell": {"a": 14.151, "b": 11.03, "c": 7.146, "beta": 97.45}, "sites": [["K", "4e", 0, 0.1645, 0.25], ["Tl", "4e", 0, 0.5298, 0.25], ["Cd", "8f", 0.2292, 0.1194, 0.6877], ["Cl", "8f", 0.1338, 0.3448, 0.0674], ["Cl", "8f", 0.1462, 0.314, 0.5635], ["Cl", "8f", 0.1367, 0.0263, -0.0422]], "relaxed_in": "r²SCAN+rVV10", "before_relaxation": {"source": "a calculated one from the Alexandria database", "space_group": "C2/c", "cell": {"a": 14.342, "b": 13.449, "c": 7.442, "beta": 99.73}, "sites": [["K", "4e", 0, 0.2017, 0.25], ["Tl", "4e", 0, 0.5954, 0.25], ["Cd", "8f", 0.208, 0.0924, 0.7736], ["Cl", "8f", 0.1182, 0.3986, 0.1577], ["Cl", "8f", 0.1285, 0.2396, 0.6254], ["Cl", "8f", 0.1435, 0.0552, 0.0696]]}}, "values": {"formation_energy_eV_per_atom": -1.517, "energy_above_hull_meV_per_atom": 82, "cohesive_energy_eV_per_atom": 2.9, "band_gap_eV": 3.48, "gap_is_direct": false, "least_direct_gap_eV": 3.52, "density_g_per_cm3": 4.09, "volume_Å3_per_atom": 27.65, "magnetic_order": "none", "formation_energy_with_spin_orbit_eV_per_atom": -1.498, "band_gap_with_spin_orbit_eV": 3.41, "least_direct_gap_with_spin_orbit_eV": 3.44, "dimensions_of_bonding": 3, "is_polar": false, "nearest_neighbours_Å": {"Cd–Cl": 2.47, "Tl–Cl": 3.09, "K–Cl": 3.1}, "neighbours": {"K": "8 Cl at 3.10 to 3.39 Å", "Tl": "6 Cl (2 at 3.09, 2 at 3.12 and 2 at 3.18 Å) and 2 Tl at 3.63 Å [2 more Cl at 3.71 Å]", "Cd": "5 Cl at 2.47 to 2.77 Å", "Cl1": "1 Cd at 2.47 Å, 2 Tl at 3.09 and 3.18 Å and 1 K at 3.14 Å", "Cl2": "2 Cd at 2.55 and 2.77 Å (98° apart), 1 Tl at 3.12 Å and 1 K at 3.29 Å", "Cl3": "2 Cd at 2.54 and 2.67 Å (117° apart) and 2 K at 3.10 and 3.39 Å"}, "lowest_mixture_of_other_formulas": [{"formula": "KCdCl3", "space_group": "Pnma", "share_of_atoms": 0.5, "formation_energy_eV_per_atom": -1.818, "structure_is_from": "the Materials Project"}, {"formula": "TlCdCl3", "space_group": "Pnma", "share_of_atoms": 0.5, "formation_energy_eV_per_atom": -1.38, "structure_is_from": "the Materials Project"}], "energy_above_that_mixture_meV_per_atom": 82}, "notes_on_the_results": {"notes": ["The crystal's relaxation moved far from the starting structure.", "Through its 6 Cl, Tl shares edges with 2 Tl, and corners with 8 Cd. Through its 5 Cl, Cd shares an edge with 1 Cd, and corners with 4 Tl and 2 Cd (Cd–Cl–Cd 117°). That count leaves out K.", "No moments survive from a start with parallel spins.", "The band gap is indirect, from a point near k = (0.95, 0.03, −0.24) to the zone-boundary point k = (1, 0, 0). At their nearest, the two edges' k-points lie 0.22 Å⁻¹ apart. The least direct gap lies at the zone-boundary point k = (1, 0, 0). Here k is in the reciprocal axes of the conventional cell."], "on_the_method": {"known_error": "On compounds with a large volume per atom in our tests, it missed measured formation enthalpies by 0.06 eV per atom and volumes by 1.7% on average. Its competing phases and elements may have used any of our builds. Put on one zero, their energies agreed within 0.13 meV per atom in nine of ten, but about one magnetic run in fifty ended in another state."}}, "run_times": {"relaxation_and_ground_state": ["The learned potential PET-MAD, first guess at the structure, which DFT may not use (20 atoms): 16 s on 4 vCPUs (AMD EPYC).", "Our DFT code, r²SCAN+rVV10 single point (20 atoms, 16 k-points, spin-polarised): 39 s on 16 vCPUs (Intel Xeon).", "Our DFT code, r²SCAN+rVV10 single point (20 atoms, 12 k-points): 6 s on 4 vCPUs (AMD EPYC).", "Our DFT code, r²SCAN+rVV10 relaxation, 3 runs (20 atoms): from 11 s (80 k-points, 2 steps) to 23 s (24 k-points, 5 steps) on 16 vCPUs, summing to 49 s.", "Our DFT code, r²SCAN+rVV10 single point with band energies, 3 runs (20 atoms, 24 k-points): from 16 s (bands at 69 k-points) to 29 s (bands at 17 k-points) on 16 vCPUs (Intel Xeon), summing to 61 s.", "Our DFT code, r²SCAN+rVV10+SOC single point with band energies (20 atoms, 12 k-points, bands at 11 k-points): 10 s on 16 vCPUs (AMD EPYC).", "Together these used 44 vCPU-minutes."]}}